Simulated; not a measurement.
{"formula": "PdV2Te4", "space_group": "I4_1/amd", "property": "relaxed structure and formation energy", "method": {"name": "r²SCAN+rVV10", "program": "dft"}, "notes": ["A learned potential took the relaxation's first steps, and DFT finished it. No distortion of lower symmetry was looked for, except any that an order of spins or orbitals brings, so the crystal may be unstable against one.", "The values with spin–orbit coupling rest on a further run, with no atom moved and the spins started along c. All the others leave it out.", "The hull is built from a list of measured and predicted phases of these elements, in the same method. Most of those were relaxed by a learned potential and then loosely by DFT, which in a few left the potential's cell as it was.", "In our tests the cohesive energies of 22 transition metals missed by 0.4 eV per atom on average, and a compound carries its elements' errors in proportion.", "The states at the Fermi level are averaged over about 0.1 eV.", "The formation energy is relative to fcc Pd (ferromagnetic in r²SCAN+rVV10, unlike the real metal; the moments lower that metal by about 10 meV per Pd atom), bcc V and trigonal Te.", "Our list of phases has no other structure of this formula, so none was compared.", "r²SCAN+rVV10 can give a metal moments that are too large, or that the real one lacks, and can choose the wrong order."], "caution": "Some of these results are doubtful; see the notes after them.", "structure": {"origin_choice": 2, "cell": {"a": 8.41, "c": 9.584}, "sites": [["Pd", "4a", 0, 0.75, 0.125], ["V", "8d", 0, 0, 0.5], ["Te", "16h", 0, 0.0437, 0.2154]], "relaxed_in": "r²SCAN+rVV10", "before_relaxation": {"source": "a calculated one from the Alexandria database", "space_group": "I4_1/amd", "origin_choice": 2, "cell": {"a": 8.044, "c": 11.241}, "sites": [["Pd", "4a", 0, 0.75, 0.125], ["V", "8d", 0, 0, 0.5], ["Te", "16h", 0, 0.0179, 0.2562]]}}, "values": {"formation_energy_eV_per_atom": -0.41, "energy_above_hull_meV_per_atom": 115, "cohesive_energy_eV_per_atom": 3.89, "band_gap_eV": 0.0, "states_at_fermi_level_per_eV_per_atom": 0.38, "unenhanced_sommerfeld_coefficient_mJ_per_K2_per_mol_of_atoms": 0.89, "density_g_per_cm3": 7.04, "volume_Å3_per_atom": 24.21, "magnetic_order": "antiferromagnetic", "kind_of_order_is_decided_in_this_method": true, "net_moment_μB_per_formula_unit": 0.0, "formation_energy_with_spin_orbit_eV_per_atom": -0.404, "band_gap_with_spin_orbit_eV": 0.0, "states_at_fermi_level_with_spin_orbit_per_eV_per_atom": 0.4, "dimensions_of_bonding": 3, "is_polar": false, "nearest_neighbours_Å": {"Pd–Te": 2.62, "V–Te": 2.75}, "neighbours": {"Pd": "4 Te at 2.62 Å [PdTe₄, with angles of 96 and 141°]", "V": "6 Te at 2.75 Å [VTe₆ octahedron, angles 78 to 102°]", "Te": "1 Pd at 2.62 Å and 3 V at 2.75 Å"}, "shortest_distances_of_other_pairs_Å": {"V–V": 3.82}, "lowest_mixture_of_other_formulas": [{"formula": "VTe2", "space_group": "Pa-3", "share_of_atoms": 0.429, "formation_energy_eV_per_atom": -0.547, "structure_is_by_analogy": true}, {"formula": "V3Te4", "space_group": "C2/m", "share_of_atoms": 0.333, "formation_energy_eV_per_atom": -0.595, "structure_is_from": "the Materials Project"}, {"formula": "Pd3Te2", "space_group": "R32", "share_of_atoms": 0.238, "formation_energy_eV_per_atom": -0.389, "structure_is_from": "OQMD"}], "energy_above_that_mixture_meV_per_atom": 115}, "notes_on_the_results": {"notes": ["The crystal's relaxation moved far from the starting structure.", "Through its 4 Te, Pd shares corners with 12 V. Through its 6 Te, V shares edges with 6 V, and corners with 6 Pd."], "on_the_method": {"known_error": "On compounds with a large volume per atom in our tests, it missed measured formation enthalpies by 0.06 eV per atom and volumes by 1.7% on average. Its competing phases and elements may have used any of our builds. Put on one zero, their energies agreed within 0.13 meV per atom in nine of ten, but about one magnetic run in fifty ended in another state."}}, "run_times": {"relaxation_and_ground_state": ["The learned potential PET-OMat, first guess at the structure, which DFT may not use (14 atoms): 8 s on 4 vCPUs (Intel Xeon).", "r²SCAN+rVV10 single point, 2 runs (14 atoms): 17 s (5×5×5 k-mesh, light settings) and 31 s (3×3×3 k-mesh, spin-polarised) on 4 vCPUs (Intel Xeon).", "r²SCAN+rVV10 single point, 17 runs (spin-polarised): from 10 s (14 atoms, 5×5×5 k-mesh, light settings) to 2.9 min (28 atoms, 64 k-points, light settings) on 16 vCPUs (Intel Xeon), summing to 11 min.", "r²SCAN+rVV10 relaxation, 4 runs (spin-polarised): from 14 s (14 atoms, 5×5×5 k-mesh, 2 steps) to 5.2 min (28 atoms, 72 k-points, 7 steps) on 16 vCPUs (Intel Xeon), summing to 7.0 min.", "r²SCAN+rVV10 single point with band energies (14 atoms, 7×7×7 k-mesh, bands at 153 k-points, spin-polarised): 98 s on 16 vCPUs (Intel Xeon).", "r²SCAN+rVV10 single point with density of states (14 atoms, 75 k-points, 600-point k-mesh for the density of states, spin-polarised): 39 s on 16 vCPUs (Intel Xeon).", "r²SCAN+rVV10+SOC single point with density of states (14 atoms, 75 k-points, 600-point k-mesh for the density of states): 84 s on 16 vCPUs (Intel Xeon).", "Together these used 5.8 vCPU-hours."]}}